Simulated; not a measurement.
{"formula": "As2Se3", "space_group": "P2_1/c", "property": "a calculation that gave no result", "of": {"calculation": "full electron–phonon transport", "settings": {"carriers": "electrons"}}, "method": {"name": "An attempt at the Boltzmann equation with all phonons and electron–phonon matrix elements in PBEsol at the structure given", "program": "ABINIT 10.8.3, and our DFT code for HSE06's bands"}, "notes": ["The remaining notes are on the crystal's structure and ground state.", "The gap in r²SCAN+rVV10 is typically 20 to 30% too narrow, by our tests."], "structure": {"cell": {"a": 4.327, "b": 10.003, "c": 12.799, "beta": 109.23}, "sites": [["As", "4e", 0.1073, 0.1756, 0.4892], ["As", "4e", 0.3739, 0.1972, 0.7646], ["Se", "4e", 0.1292, 0.6195, 0.5972], ["Se", "4e", 0.3163, 0.0914, 0.3468], ["Se", "4e", 0.441, 0.7022, 0.3782]], "relaxed_in": "r²SCAN+rVV10", "starting_structure": "a measured one from the Crystallography Open Database"}, "ground_state": {"method": "r²SCAN+rVV10", "program": "our DFT code", "energy_above_hull_meV_per_atom": 0, "magnetic_order": "none"}, "notes_on_the_results": {"notes": ["It stopped with an error."]}, "run_times": {"this_calculation": ["ABINIT, PBEsol search for band valleys with its ground state (20 atoms): 15 min on 32 vCPUs (AMD EPYC).", "ABINIT, PBEsol DFPT electron–phonon coupling with its ground state and iterative Boltzmann mobilities, unfinished (20 atoms, 16-point q-mesh): 2.1 h on 60 vCPUs (Intel Xeon)."]}}